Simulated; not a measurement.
{"formula": "Ag2GaBS4", "space_group": "I-4", "property": "band gap under pressure", "method": {"name": "r²SCAN, from cells of slightly less and more volume with the shape and atoms relaxed, at 0 K", "program": "dft", "known_error": "In our tests of r²SCAN on nine mostly stiff crystals without moments, the gap's dE/d ln V was on average 1.0 eV from the measured one and its dE/dP 7 meV per GPa, though a soft crystal's error per GPa can be many times that."}, "notes": ["The remaining notes are on the crystal's structure and ground state.", "r²SCAN puts Cu's and Ag's filled d levels too high, so such a compound's gap is typically 0.6 to 1.1 eV too narrow, and can close."], "values": {"gap_slope_with_pressure_meV_per_GPa": 60.7, "gap_slope_with_log_volume_eV": -4.9, "least_direct_gap_slope_with_log_volume_eV": -4.61, "hydrostatic_bulk_modulus_GPa": 80.7}, "structure": {"cell": {"a": 5.611, "c": 9.543}, "sites": [["Ag", "2a", 0, 0, 0], ["Ag", "2c", 0, 0.5, 0.25], ["Ga", "2b", 0, 0, 0.5], ["B", "2d", 0, 0.5, 0.75], ["S", "8g", 0.1853, 0.2802, 0.637]], "relaxed_in": "r²SCAN", "starting_structure": "a calculated one from the Alexandria database"}, "ground_state": {"method": "r²SCAN", "program": "dft", "energy_above_hull_meV_per_atom": 20, "band_gap_eV": 2.11, "magnetic_order": "none"}, "notes_on_the_results": {"notes": ["With 2% less and more volume (steps of 0.02 in ln V), and the shape and atoms relaxed, the pressure changes by +1.69 and −1.54 GPa, which is a bulk modulus of 80.7 GPa. Each 1% of volume changes a by 0.27% and c by 0.46%.", "The r²SCAN gap changes by +98 meV when squeezed and by −98 meV when stretched, so dE/d ln V is −4.90 eV and dE/dP is 60.7 meV per GPa.", "The least direct gap changes by +93 meV when squeezed and by −92 meV when stretched, so its dE/d ln V is −4.61 eV and its dE/dP is 57.1 meV per GPa."]}, "run_times": {"this_property": ["r²SCAN relaxation in a fixed cell, 7 runs (8 atoms, 245 k-points): from 6 s (1 step) to 9 s (3 steps) on 16 vCPUs, summing to 48 s.", "r²SCAN single point with band energies, 3 runs (8 atoms, 4×4×4 k-mesh): from 7 s (bands at 26 k-points) to 8 s (bands at 46 k-points) on 4 vCPUs (AMD EPYC), summing to 23 s.", "Together these used 14 vCPU-minutes."]}}